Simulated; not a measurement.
{"material": "amorphous SiO₂/largely crystalline HfO₂ with an oxide layer of 75% Ti and 25% Ge", "family": "dipole layers between amorphous silica and largely crystalline hafnia", "design": {"dopant": "Ti", "codopant": "Ge", "share": 25}, "added_cations_1e14_per_cm2": {"Ge": 1.81, "Ti": 5.44}, "method": "Learned potentials made this structure. NEP89 quenched the two films, and PET-MAD relaxed them, and then, with every mass set to 25 u, melted the middle of the stack at 5000 K, held it at 3200 K for 4.5 ps, cooled it to 1400 K in 9 ps and then to 100 K, and relaxed it. r²SCAN at 500 eV (PAW, Γ point, dipole correction) then relaxed it for up to 12 steps, towards 0.12 eV/Å. Atoms tagged 0 stayed where the potentials put them, and those tagged 2 moved as one body. The undoped stacks' and crystalline oxides' values were calculated beforehand in the DFT code, with the same PAW files. A threshold shift is the vacuum step of a blank, which is the same stack with a layer of HfO₂, less this stack's.", "check_against_measurements": "This method missed its check: for six elements, differences between mean shifts were 0.32 V off, where 0.25 was allowed and predicting no change gives 0.44. That supports a large change's direction, and not its size. The other quantities are unchecked. No measured shift was compared for Ge. Measured with Ti alone, in other stacks: about +0.25 V for 1 nm of its oxide (Maeng et al., Applied Physics Letters 96, 082905, 2010).", "limits": "There is no silicon channel, gate metal or fixed charge, and the layer was put at the interface by hand. The potentials have no explicit long-range electrostatics. PET-MAD's energies favour large dipoles more than r²SCAN's do, so it probably exaggerates differences between layers. The slab's free faces can set its gap. The melt's height is fixed by an assumed volume for each oxide, which the added thickness mostly repeats.", "note": "This is one small glass. Its step scatters from glass to glass by 0.6 to 1.2 V, depending on the layer, so only the mean of many is a prediction. A state's shares are as the DFT code divides it among the atoms, and another division would give other shares.", "zero_of_the_shifts": "The blank only adds HfO₂ to HfO₂, which should shift nothing, yet its vacuum step lies 0.26 ± 0.05 V from that of the stack with no layer, for an unknown cause. So the zero of these shifts is unsure by about that much, and those from the blank were mostly more negative than the measured ones. This layer's mean shift is negative from the blank and positive from the stack with no layer, so the calculation doesn't show which way it moves a threshold.", "threshold_shift_of_all_cells_V": {"mean": -0.078, "standard_error": 0.054, "cells": 124, "mean_from_the_stack_with_no_layer": 0.187}, "r2SCAN": {"vacuum_step_hafnia_less_silica_eV": -1.229, "slab_gap_eV": 3.046, "highest_filled_state_shares": {"O": 0.95, "Si": 0.0, "Hf": 0.05, "Ge": 0.0, "Ti": 0.0}, "lowest_empty_state_shares": {"O": 0.19, "Si": 0.0, "Hf": 0.04, "Ge": 0.0, "Ti": 0.77}, "threshold_shift_V": 0.313, "largest_force_left_eV_per_angstrom": 0.115, "dopants": {"Ge": {"effective_coordination_number": 4.29, "oxygen_bond_angstrom": 1.786, "share_of_its_oxygens_on_Si": 0.11, "share_of_its_oxygens_on_Hf": 0.56}, "Ti": {"effective_coordination_number": 4.04, "oxygen_bond_angstrom": 1.842, "share_of_its_oxygens_on_Si": 0.41, "share_of_its_oxygens_on_Hf": 0.45}}, "Si_O_Si_bridges": 40, "oxygens_on_one_Si": 16, "O_O_bonds": 0}, "structure_from_the_learned_potentials": {"cell_angstrom": [10.5, 10.5, 30.0], "elements": "O O O O O O O O O O Si O O Si O Si O Si Si Si O O Si O Si Si O O O O O O O O O Si Si Si Si O O O O Si Si Si Si O O O O O O Si O Si Si Si O Si Si O O O Si O O O O O O O O O Hf O O Hf O O O O Hf Hf O Hf Hf O O O O O O O Hf Hf Hf O O O Hf O O O O Hf O O O O O Hf Hf O O O O Hf O O O Hf Hf O O Hf Hf O O O Hf O Hf O O Hf Hf O Hf O Hf O O O O O O O O Ge Ti Ge O O O O O O O Ti O O O Ti Ti O Ti Ti", "tags": "111111010110011001101100110001111110100000001100101011010100010101000000212212122222111121121111122112211112221212222211212122112222211111212211111111111111111111111111", "positions_angstrom": [[0.489, 7.613, 11.629], [1.796, 7.866, 13.951], [9.1, 1.793, 11.497], [1.007, 1.003, 10.944], [9.165, 5.425, 11.966], [9.724, 7.459, 13.969], [4.453, 9.65, 7.238], [8.211, 5.339, 14.944], [8.537, 1.467, 6.79], [8.605, 7.468, 10.501], [0.568, 7.098, 13.194], [7.376, 3.233, 5.477], [0.946, 4.693, 7.479], [3.518, 2.802, 13.085], [5.895, 0.229, 11.108], [6.876, 3.673, 9.4], [5.668, 2.308, 7.002], [3.321, 10.473, 13.535], [1.655, 2.482, 10.895], [7.638, 4.477, 6.518], [7.407, 4.853, 10.352], [6.974, 2.129, 9.855], [7.037, 1.801, 6.262], [3.736, 7.984, 9.297], [0.816, 3.932, 13.268], [9.938, 0.741, 10.585], [4.227, 7.091, 6.891], [0.634, 2.072, 7.07], [2.06, 8.692, 7.372], [6.133, 9.508, 13.373], [3.255, 3.228, 19.349], [4.256, 6.089, 11.162], [3.612, 9.68, 14.958], [0.806, 3.594, 11.695], [9.48, 9.819, 11.214], [10.15, 5.696, 7.502], [6.952, 10.111, 14.644], [1.544, 3.213, 7.808], [5.978, 0.838, 9.649], [6.539, 0.26, 5.885], [0.088, 8.867, 9.204], [5.784, 6.479, 8.867], [7.687, 3.846, 8.016], [4.573, 2.698, 8.128], [5.412, 9.456, 11.946], [4.874, 7.126, 10.079], [0.469, 8.68, 7.622], [9.09, 5.178, 6.377], [5.697, 8.164, 11.035], [5.279, 3.87, 9.042], [3.811, 9.618, 12.264], [10.352, 9.984, 6.846], [3.148, 2.501, 11.523], [0.595, 9.013, 17.724], [9.738, 0.863, 8.977], [9.947, 8.39, 10.635], [5.798, 6.813, 7.26], [8.701, 5.846, 10.424], [4.536, 1.378, 9.084], [9.944, 0.983, 7.376], [3.575, 8.362, 7.708], [5.944, 0.141, 15.847], [6.461, 5.6, 6.431], [0.983, 5.522, 13.441], [6.073, 9.755, 7.101], [4.124, 1.409, 13.668], [9.519, 5.755, 8.996], [6.605, 8.215, 6.949], [3.15, 3.108, 7.467], [6.627, 10.364, 8.517], [1.504, 2.949, 9.396], [10.481, 7.232, 7.105], [4.662, 1.427, 22.706], [7.555, 6.524, 17.083], [1.16, 8.148, 24.096], [1.158, 9.402, 22.512], [7.998, 2.601, 17.179], [6.409, 5.564, 22.995], [9.692, 8.454, 17.267], [1.162, 6.677, 22.708], [6.408, 4.189, 24.465], [8.156, 9.404, 22.513], [9.91, 5.566, 22.995], [4.662, 2.897, 24.097], [2.377, 3.821, 16.656], [1.249, 4.159, 20.296], [8.567, 4.559, 16.899], [10.338, 3.73, 17.797], [8.159, 6.68, 22.705], [10.013, 3.218, 13.935], [0.778, 2.159, 19.845], [1.163, 4.151, 22.515], [6.49, 5.494, 20.841], [9.94, 4.847, 20.8], [3.114, 7.074, 18.57], [9.726, 1.744, 18.091], [8.865, 7.43, 15.776], [2.912, 1.749, 24.523], [2.91, 4.19, 24.474], [0.529, 0.029, 18.47], [8.06, 3.988, 20.495], [9.905, 1.75, 24.523], [2.912, 7.001, 24.523], [1.414, 9.291, 16.326], [6.114, 3.0, 20.086], [6.942, 6.741, 19.023], [7.409, 3.442, 13.062], [6.409, 9.441, 24.471], [8.16, 1.432, 22.697], [4.66, 6.679, 22.704], [2.865, 0.244, 20.777], [9.908, 0.314, 22.996], [4.688, 4.455, 20.291], [6.409, 6.998, 24.522], [9.91, 7.0, 24.521], [4.666, 9.403, 22.51], [4.657, 4.152, 22.514], [2.91, 0.315, 22.995], [1.452, 8.214, 18.783], [10.375, 1.358, 16.222], [1.159, 1.427, 22.712], [4.693, 9.689, 20.323], [4.662, 8.148, 24.095], [9.896, 10.48, 20.871], [2.91, 9.441, 24.464], [8.16, 2.898, 24.092], [1.504, 0.617, 15.605], [6.459, 0.202, 20.869], [8.16, 4.156, 22.509], [6.414, 1.747, 24.52], [8.159, 8.149, 24.096], [9.908, 4.192, 24.467], [6.412, 0.312, 22.995], [1.63, 5.486, 18.775], [7.928, 0.805, 14.145], [8.064, 9.526, 20.195], [6.67, 1.729, 18.596], [8.524, 2.298, 19.703], [1.16, 2.9, 24.1], [8.123, 0.203, 18.516], [2.911, 5.562, 23.0], [9.905, 9.442, 24.468], [3.708, 8.048, 20.132], [2.885, 5.228, 20.937], [6.555, 6.111, 12.892], [10.233, 5.754, 16.414], [2.33, 6.506, 16.55], [4.023, 8.422, 17.151], [5.003, 0.321, 18.504], [1.188, 5.058, 17.103], [2.981, 7.742, 15.291], [7.942, 5.109, 13.238], [8.5, 7.645, 19.84], [3.094, 1.086, 16.8], [2.132, 3.164, 13.895], [4.182, 6.808, 14.31], [6.221, 8.579, 19.491], [4.514, 4.047, 13.242], [7.702, 8.88, 15.291], [1.074, 0.409, 20.27], [1.751, 0.349, 13.661], [5.287, 2.855, 17.444], [4.83, 5.84, 18.824], [3.55, 2.775, 17.601], [4.489, 10.17, 16.787], [7.935, 4.888, 18.761], [4.805, 5.803, 12.906], [8.65, 2.171, 13.196]]}, "structure_after_r2SCAN": {"cell_angstrom": [10.5, 10.5, 30.0], "elements": "O O O O O O O O O O Si O O Si O Si O Si Si Si O O Si O Si Si O O O O O O O O O Si Si Si Si O O O O Si Si Si Si O O O O O O Si O Si Si Si O Si Si O O O Si O O O O O O O O O Hf O O Hf O O O O Hf Hf O Hf Hf O O O O O O O Hf Hf Hf O O O Hf O O O O Hf O O O O O Hf Hf O O O O Hf O O O Hf Hf O O Hf Hf O O O Hf O Hf O O Hf Hf O Hf O Hf O O O O O O O O Ge Ti Ge O O O O O O O Ti O O O Ti Ti O Ti Ti", "tags": "111111010110011001101100110001111110100000001100101011010100010101000000212212122222111121121111122112211112221212222211212122112222211111212211111111111111111111111111", "positions_angstrom": [[0.538, 7.585, 11.572], [1.859, 7.853, 13.885], [9.136, 1.803, 11.47], [1.036, 0.971, 10.917], [9.209, 5.394, 11.927], [9.782, 7.439, 13.892], [4.453, 9.65, 7.238], [8.288, 5.335, 14.884], [8.537, 1.467, 6.79], [8.613, 7.466, 10.512], [0.632, 7.081, 13.136], [7.376, 3.233, 5.477], [0.946, 4.693, 7.479], [3.552, 2.792, 13.051], [5.927, 0.218, 11.1], [6.876, 3.673, 9.4], [5.668, 2.308, 7.002], [3.37, 10.456, 13.472], [1.672, 2.454, 10.881], [7.638, 4.477, 6.518], [7.406, 4.859, 10.345], [6.974, 2.131, 9.853], [7.037, 1.801, 6.262], [3.736, 7.984, 9.297], [0.851, 3.918, 13.252], [9.96, 0.725, 10.578], [4.227, 7.091, 6.891], [0.634, 2.072, 7.07], [2.06, 8.692, 7.372], [6.19, 9.467, 13.341], [3.429, 3.243, 19.293], [4.258, 6.083, 11.147], [3.683, 9.682, 14.896], [0.819, 3.55, 11.692], [9.502, 9.81, 11.222], [10.15, 5.696, 7.502], [7.019, 10.09, 14.589], [1.544, 3.213, 7.808], [5.978, 0.838, 9.649], [6.539, 0.26, 5.885], [0.088, 8.867, 9.204], [5.784, 6.479, 8.867], [7.687, 3.846, 8.016], [4.573, 2.698, 8.128], [5.46, 9.43, 11.921], [4.876, 7.124, 10.072], [0.469, 8.68, 7.622], [9.09, 5.178, 6.377], [5.739, 8.142, 11.006], [5.279, 3.87, 9.042], [3.86, 9.588, 12.215], [10.352, 9.984, 6.846], [3.169, 2.492, 11.494], [0.716, 8.982, 17.647], [9.738, 0.863, 8.977], [9.962, 8.381, 10.634], [5.798, 6.813, 7.26], [8.707, 5.844, 10.415], [4.536, 1.378, 9.084], [9.944, 0.983, 7.376], [3.575, 8.362, 7.708], [6.019, 0.137, 15.782], [6.461, 5.6, 6.431], [1.05, 5.508, 13.377], [6.073, 9.755, 7.101], [4.162, 1.397, 13.62], [9.519, 5.755, 8.996], [6.605, 8.215, 6.949], [3.15, 3.108, 7.467], [6.627, 10.364, 8.517], [1.504, 2.949, 9.396], [10.481, 7.232, 7.105], [4.862, 1.492, 22.591], [7.649, 6.527, 16.988], [1.36, 8.213, 23.98], [1.358, 9.466, 22.397], [8.117, 2.598, 17.121], [6.609, 5.628, 22.88], [9.802, 8.45, 17.19], [1.362, 6.741, 22.592], [6.608, 4.253, 24.35], [8.356, 9.468, 22.397], [10.11, 5.63, 22.88], [4.862, 2.961, 23.982], [2.533, 3.81, 16.578], [1.45, 4.161, 20.201], [8.705, 4.539, 16.8], [10.487, 3.692, 17.631], [8.36, 6.744, 22.59], [10.042, 3.243, 13.942], [0.96, 2.163, 19.714], [1.363, 4.215, 22.4], [6.686, 5.53, 20.735], [10.144, 4.86, 20.673], [3.249, 7.07, 18.511], [9.856, 1.716, 17.999], [8.959, 7.431, 15.716], [3.112, 1.813, 24.408], [3.11, 4.254, 24.358], [0.677, 0.007, 18.37], [8.262, 4.013, 20.383], [10.105, 1.815, 24.407], [3.112, 7.065, 24.408], [1.536, 9.25, 16.249], [6.296, 3.055, 19.979], [7.112, 6.761, 18.932], [7.442, 3.433, 13.028], [6.609, 9.505, 24.356], [8.36, 1.496, 22.582], [4.86, 6.743, 22.589], [3.046, 0.294, 20.677], [10.108, 0.379, 22.881], [4.873, 4.495, 20.196], [6.609, 7.062, 24.407], [10.11, 7.064, 24.406], [4.866, 9.468, 22.395], [4.857, 4.216, 22.399], [3.11, 0.379, 22.88], [1.576, 8.177, 18.696], [10.45, 1.279, 16.123], [1.359, 1.491, 22.597], [4.862, 9.712, 20.234], [4.862, 8.212, 23.98], [10.075, 10.524, 20.764], [3.11, 9.506, 24.349], [8.36, 2.963, 23.976], [1.6, 0.584, 15.542], [6.638, 0.276, 20.743], [8.36, 4.22, 22.394], [6.614, 1.812, 24.405], [8.359, 8.213, 23.981], [10.108, 4.256, 24.352], [6.612, 0.376, 22.88], [1.774, 5.462, 18.669], [7.966, 0.795, 14.075], [8.238, 9.537, 20.108], [6.812, 1.722, 18.542], [8.683, 2.306, 19.612], [1.36, 2.964, 23.984], [8.274, 0.2, 18.424], [3.111, 5.626, 22.885], [10.105, 9.506, 24.352], [3.835, 8.102, 20.034], [3.07, 5.301, 20.81], [6.606, 6.101, 12.842], [10.358, 5.759, 16.324], [2.454, 6.492, 16.462], [4.121, 8.414, 17.08], [5.13, 0.312, 18.429], [1.324, 5.047, 16.996], [3.053, 7.749, 15.225], [7.988, 5.098, 13.193], [8.682, 7.669, 19.728], [3.169, 1.053, 16.78], [2.169, 3.143, 13.872], [4.268, 6.834, 14.249], [6.393, 8.587, 19.468], [4.552, 4.035, 13.209], [7.812, 8.894, 15.24], [1.258, 0.419, 20.155], [1.798, 0.314, 13.591], [5.408, 2.818, 17.369], [5.003, 5.879, 18.738], [3.676, 2.752, 17.544], [4.573, 10.164, 16.735], [8.141, 4.929, 18.666], [4.852, 5.791, 12.87], [8.693, 2.177, 13.17]]}, "run_times": ["melt and quench of 2 cells with the learned potential PET-MAD, 64 runs (168 atoms): 2,078 to 5,121 s each on 4 vCPUs (AMD EPYC, Intel Xeon).", "r²SCAN relaxation, 128 runs (168 atoms): 101 to 669 s each on 16 vCPUs (AMD EPYC, Intel Xeon).", "HSE06 single point, 4 runs (168 atoms): 376 to 597 s each on 16 vCPUs (AMD EPYC)."]}